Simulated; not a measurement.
{"title": "Diffusion of La through WSi₂, by Si vacancies", "series": ["Guests in WSi₂, on the Si site", "La in silicides, on a non-metal's site"], "method": "Plane-wave PAW DFT in our DFT code, in a neutral periodic cell of the ideal crystal, of fixed size, at 0 K, with no zero-point energy or spin–orbit coupling. The learned potential PET-OMat-S 1.0 proposed starting structures, and gives none of the values. r²SCAN relaxed them with quicker settings: a 2×2×2 k-mesh, a smearing of 0.2 eV, coarser grids, larger cores for a host's late metals, and plane waves that fade out around 390 eV. r²SCAN's energies are single points at those structures, on a 5×5×5 mesh (interpolated from a coarser one) with that cutoff at 390 eV and a search for lower electronic and magnetic states, and are extrapolated from a smearing of 0.1 eV to none. PBEsol, RPBE and optB86b-vdW gave single points on the coarse mesh, with spin only where r²SCAN has moments and with those structures stretched to each one's own lattice, and take r²SCAN's correction for the mesh.", "search": "The potential found 14 forms and tried 40 paths between them. r²SCAN then made 9 relaxations, screened the saddles that could matter by single points, and made 4 climbing-image elastic bands, from bent starts. No saddle's vibrations were calculated. The search allows one vacancy, within 4.7 Å of the guest, and at most one host atom on a wrong site, so it leaves out clusters of vacancies. This is diffusion through the perfect lattice, while in a real film grain boundaries are often much faster.", "definitions": "The migration barrier is the highest saddle of the lowest path found on which the guest can travel without end, over the defect's lowest form. The pair has to travel as a whole, so the vacancy must also get round the guest, or leave it and come back. A binding energy is positive where the two attract. The activation energies are the highest saddle over the lone guest on its site, with and without the cost of making the vacancy, and hold at low temperature while few guests are paired. But where a vacancy costs less than the binding energy, most guests on these sites are paired in equilibrium, so the one with equilibrium vacancies counts from the pair, and equals the migration barrier. Clusters aren't allowed for. A guest that prefers another sort of site has to pay that difference too. A removed host atom goes to a reservoir at either of two limits. Each is where the host meets that pure element (body-centred cubic W; diamond-cubic Si) or, if that comes first, where the other element's vacancies cost nothing. Each method has its own limits, which are named as in r²SCAN. These are outer bounds, which ignore antisites, the host's other compounds and any that the guest would form. A relaxation volume is by how much the defect would swell the crystal at a fixed shape (which the bulk modulus also assumes), and directions are on the conventional cell's three axes.", "known_errors": "Against measurements, the main method's activation energies with equilibrium vacancies, taken at a pure element's chemical potential or midway between the two and not at these records' narrower limits, were 51% off on average (2.25 eV, and at worst 101% too high, for Mo in MoSi₂) for 10 cases in TiC, ZrC, NbC, NiAl, MoSi₂, TiSi₂, CoSi₂ and TiN, and 9 were too high. That misses our mark for the values. The other functionals erred alike. The cell's size and the search's limits explain a part. The rest, which wasn't tested, is probably that real samples are off stoichiometry, and diffuse by clusters of defects or along boundaries. So diffusion in a real film may be many decades faster. The barrier wasn't checked apart from the other terms. In tests, a final mesh 1.6 times as dense moved 9 barriers by 0.01 eV on average (0.4% of their size, and 0.03 eV at most), and 21 vacancies' formation energies by 0.03 eV on average (1.4% of their size, and 0.13 eV at most). Cells of twice the size moved 14 barriers by 0.09 eV on average (3.0% of their size, and 0.39 eV at most), and 12 vacancies' formation energies by 0.07 eV on average (2.3% of their size, and 0.29 eV at most). VASP in our DFT code's place moved 7 barriers by 0.01 eV on average (0.3% of their size, and 0.02 eV at most), and 4 vacancies' formation energies by 0.01 eV on average (0.3% of their size, and 0.02 eV at most). The search can miss a lower path or form. Of 53 routes that a test searched again, twice as hard and with other potentials, 4 ended with a saddle or a resting form over 0.1 eV lower, and 2 with one that much higher, by up to 23% of the barrier. Binding energies are less sure in proportion. The denser mesh moved 7 of them by 0.03 eV on average (9% of their size, and 0.06 eV at most), and the larger cells moved 10 by 0.04 eV (10%, and 0.14 eV at most).", "doubts": ["Some of these results are doubtful; see the notes after them."], "host": {"name": "WSi₂", "structure": "tetragonal MoSi₂ type", "space_group": "I4/mmm (139)", "r²SCAN lattice constants, Å": [3.212, 3.212, 7.804], "r²SCAN bulk modulus, GPa": 234, "supercell": "192 sites, at least 15.03 Å from their images", "formation energy, eV per atom": {"r²SCAN": -0.31, "PBEsol": -0.45, "RPBE": -0.3, "optB86b-vdW": -0.31}, "r²SCAN mean Bader charges, e": {"W": 0.09, "Si": -0.04}, "r²SCAN chemical potentials, in eV from the pure elements'": {"W-rich": {"W": 0.0, "Si": -0.47}, "Si-rich": {"W": -0.94, "Si": 0.0}}}, "values": {"migration barrier, eV": {"r²SCAN": 2.15, "PBEsol": 2.09, "RPBE": 2.0, "optB86b-vdW": 1.98}, "vacancy's formation energy, eV": {"against pure Si": {"PBEsol": 2.3, "RPBE": 1.8, "optB86b-vdW": 1.94}, "W-rich": {"PBEsol": 1.63, "RPBE": 1.35, "optB86b-vdW": 1.48}, "Si-rich": {"PBEsol": 2.3, "RPBE": 1.8, "optB86b-vdW": 1.94}}, "activation energy with equilibrium vacancies, eV": {"W-rich": {"r²SCAN": 2.15, "PBEsol": 2.09, "RPBE": 2.0, "optB86b-vdW": 1.98}, "Si-rich": {"r²SCAN": 2.15, "PBEsol": 2.09, "RPBE": 2.0, "optB86b-vdW": 1.98}}, "binding energy of the lowest pair, eV": {"r²SCAN": 2.64, "PBEsol": 2.54, "RPBE": 2.44, "optB86b-vdW": 2.44}, "activation energy at a fixed concentration of vacancies, eV": {"r²SCAN": -0.49, "PBEsol": -0.46, "RPBE": -0.44, "optB86b-vdW": -0.45}, "r²SCAN binding energy of a pair 4.12 Å apart, partly with the quicker settings, eV": 0.14, "directions": "That barrier is for travel within the (0 0 1) plane or any equivalent. A vacancy that goes further than 4.7 Å from the guest wasn't tried, and might open more directions at that barrier.", "migration barrier in all three dimensions (an upper bound), eV": {"r²SCAN": 3.29, "PBEsol": 3.16, "RPBE": 3.01, "optB86b-vdW": 2.9}}, "rates": {"about": "Each is log₁₀ of a rate in s⁻¹, as ν exp(−E/kT) with that functional's energy. ν is 7.6 THz, the frequency in a sine-shaped well of the limiting hop's r²SCAN height, length and mass. That leaves out the entropy and the number of equivalent hops, which can add two or more decades, and an error of 0.1 eV is 0.75 decades at 400 °C.", "one pair's passages over the highest saddle": {"100 °C": {"r²SCAN": -16.2, "PBEsol": -15.3, "RPBE": -14.2, "optB86b-vdW": -13.9}, "400 °C": {"r²SCAN": -3.2, "PBEsol": -2.7, "RPBE": -2.1, "optB86b-vdW": -2.0}, "800 °C": {"r²SCAN": 2.8, "PBEsol": 3.1, "RPBE": 3.5, "optB86b-vdW": 3.6}}}, "the lowest form, in r²SCAN": {"form": "The guest lies off the sites, 0.96 Å from the nearest. Empty sites: Si (1.0 Å from the guest), Si (1.7 Å from the guest).", "guest's nearest atoms' distances, Å": {"W": [2.47, 2.6, 3.11, 3.11], "Si": [2.75, 2.75, 2.83, 2.83, 3.14, 3.18]}, "guest's Bader charge, e": 0.85, "guest's Bader volume, Å³": 17.8, "guest's moment, μB": 0.0, "relaxation volume, Å³": 13.6}, "the highest saddle, in r²SCAN": {"on a hop in which": "an atom of Si moves 2.53 Å", "guest's nearest atoms' distances, Å": {"W": [2.5, 2.87, 2.89, 2.94, 2.97], "Si": [2.73, 2.74, 2.74, 2.78, 2.91, 3.16, 3.24]}, "guest's Bader charge, e": 0.81, "guest's Bader volume, Å³": 16.9, "guest's moment, μB": 0.0, "relaxation volume, Å³": 16.9}, "path": {"about": "Energies here are r²SCAN's with the quicker settings, over form A, which is the lowest with the final ones. These hops can be repeated without end, and each round advances the guest by 1.61 Å along [0 1 0] on average.", "forms": {"A": {"energy, eV": 0.0, "form": "The guest lies off the sites, 0.96 Å from the nearest. Empty sites: Si (1.0 Å from the guest), Si (1.7 Å from the guest)."}, "B": {"energy, eV": 2.14, "form": "The guest is on a site of Si, 0.31 Å from its centre. Empty site: Si (3.1 Å from the guest)."}}, "hops": [{"from": "A", "to": "B", "in which": "an atom of Si moves 2.53 Å", "top, eV": 2.18}, {"from": "B", "to": "A", "in which": "an atom of Si moves 2.53 Å", "top, eV": 2.18}, {"from": "A", "to": "A", "in which": "the guest moves 0.72 Å", "top, eV": 0.01}]}, "notes_on_the_results": {"doubts": ["A host atom's hop limits the path, and atoms can take wrong sites well under its top. Cycles with two host atoms on wrong sites weren't tried, so the barrier is an upper bound."]}, "run_times": ["r²SCAN relaxation of the perfect supercell, in our DFT code (192 atoms): 130 s on 16 vCPUs (AMD EPYC).", "r²SCAN single points at the full cutoff, on the fine mesh with a search for lower electronic states, and on the coarse mesh, in our DFT code, 7 runs (191 to 192 atoms): 823 to 2,081 s each on 32 vCPUs (AMD EPYC, Intel Xeon).", "single points in PBEsol, RPBE, optB86b-vdW, in our DFT code, 4 runs (191 to 192 atoms): 189 to 1,478 s each on 8 vCPUs (AMD EPYC, Intel Xeon).", "relaxations of a reference crystal or molecule in each functional, in our DFT code, 8 runs (1 to 8 atoms): 4 to 53 s each on 8 vCPUs (AMD EPYC).", "a search for forms and paths with the learned potential PET-OMat-S 1.0, which only proposes structures (191 atoms): 423 s on 8 vCPUs (Intel Xeon).", "a stretch of the search for the lowest path, which is many r²SCAN relaxations and elastic bands, in our DFT code, 2 runs (191 atoms): 1,097 to 2,923 s each on 16 vCPUs (AMD EPYC, Intel Xeon).", "a search for single sites' forms with the learned potential PET-OMat-S 1.0, which only proposes structures, 2 runs (191 to 192 atoms): 89 to 248 s each on 4 vCPUs (Intel Xeon).", "r²SCAN relaxations of one site, in our DFT code, 2 runs (191 to 192 atoms): 141 to 464 s each on 8 vCPUs (AMD EPYC, Intel Xeon)."]}